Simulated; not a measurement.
{"title": "Diffusion of Hf through TaSi₂, by Ta vacancies", "series": ["Guests in TaSi₂, on the Ta site", "Hf in silicides, on a metal's site"], "method": "Plane-wave PAW DFT in our DFT code, in a neutral periodic cell of the ideal crystal, of fixed size, at 0 K, with no zero-point energy or spin–orbit coupling. The learned potential PET-OMat-S 1.0 proposed starting structures, and gives none of the values. r²SCAN relaxed them with quicker settings: a 2×2×2 k-mesh, a smearing of 0.2 eV, coarser grids, larger cores for a host's late metals, and plane waves that fade out around 390 eV. r²SCAN's energies are single points at those structures, on a 5×5×5 mesh (interpolated from a coarser one) with that cutoff at 390 eV and a search for lower electronic and magnetic states, and are extrapolated from a smearing of 0.1 eV to none. PBEsol, RPBE and optB86b-vdW gave single points on the coarse mesh, with spin only where r²SCAN has moments and with those structures stretched to each one's own lattice, and take r²SCAN's correction for the mesh. Tantalum has 13 valence electrons.", "search": "The potential found 17 forms and tried 58 paths between them. r²SCAN then made 19 relaxations, screened the saddles that could matter by single points, and made 9 climbing-image elastic bands, from bent starts. No saddle's vibrations were calculated. The search allows one vacancy, within 5.9 Å of the guest, and at most one host atom on a wrong site, so it leaves out clusters of vacancies. This is diffusion through the perfect lattice, while in a real film grain boundaries are often much faster.", "definitions": "The migration barrier is the highest saddle of the lowest path found on which the guest can travel without end, over the defect's lowest form. The pair has to travel as a whole, so the vacancy must also get round the guest, or leave it and come back. A binding energy is positive where the two attract. The activation energies are the highest saddle over the lone guest on its site, with and without the cost of making the vacancy, and hold at low temperature while few guests are paired. But where a vacancy costs less than the binding energy, most guests on these sites are paired in equilibrium, so the one with equilibrium vacancies counts from the pair, and equals the migration barrier. Clusters aren't allowed for. A guest that prefers another sort of site has to pay that difference too. A removed host atom goes to a reservoir at either of two limits. Each is where the host meets that pure element (body-centred cubic Ta; diamond-cubic Si) or, if that comes first, where the other element's vacancies cost nothing. Each method has its own limits, which are named as in r²SCAN. These are outer bounds, which ignore antisites, the host's other compounds and any that the guest would form. A relaxation volume is by how much the defect would swell the crystal at a fixed shape (which the bulk modulus also assumes), and directions are on the conventional cell's three axes.", "known_errors": "Against measurements, the main method's activation energies with equilibrium vacancies, taken at a pure element's chemical potential or midway between the two and not at these records' narrower limits, were 51% off on average (2.25 eV, and at worst 101% too high, for Mo in MoSi₂) for 10 cases in TiC, ZrC, NbC, NiAl, MoSi₂, TiSi₂, CoSi₂ and TiN, and 9 were too high. That misses our mark for the values. The other functionals erred alike. The cell's size and the search's limits explain a part. The rest, which wasn't tested, is probably that real samples are off stoichiometry, and diffuse by clusters of defects or along boundaries. So diffusion in a real film may be many decades faster. The barrier wasn't checked apart from the other terms. In tests, a final mesh 1.6 times as dense moved 9 barriers by 0.01 eV on average (0.4% of their size, and 0.03 eV at most), and 21 vacancies' formation energies by 0.03 eV on average (1.4% of their size, and 0.13 eV at most). Cells of twice the size moved 14 barriers by 0.09 eV on average (3.0% of their size, and 0.39 eV at most), and 12 vacancies' formation energies by 0.07 eV on average (2.3% of their size, and 0.29 eV at most). VASP in our DFT code's place moved 7 barriers by 0.01 eV on average (0.3% of their size, and 0.02 eV at most), and 4 vacancies' formation energies by 0.01 eV on average (0.3% of their size, and 0.02 eV at most). The search can miss a lower path or form. Of 53 routes that a test searched again, twice as hard and with other potentials, 4 ended with a saddle or a resting form over 0.1 eV lower, and 2 with one that much higher, by up to 23% of the barrier. Binding energies are less sure in proportion. The denser mesh moved 7 of them by 0.03 eV on average (9% of their size, and 0.06 eV at most), and the larger cells moved 10 by 0.04 eV (10%, and 0.14 eV at most).", "doubts": ["Some of these results are doubtful; see the notes after them."], "host": {"name": "TaSi₂", "structure": "CrSi₂ type", "space_group": "P6_222 (180)", "r²SCAN lattice constants, Å": [4.777, 4.777, 6.556], "r²SCAN bulk modulus, GPa": 196, "supercell": "162 sites, at least 13.11 Å from their images", "formation energy, eV per atom": {"r²SCAN": -0.46, "PBEsol": -0.58, "RPBE": -0.44, "optB86b-vdW": -0.45}, "r²SCAN mean Bader charges, e": {"Ta": 0.94, "Si": -0.47}, "r²SCAN chemical potentials, in eV from the pure elements'": {"Ta-rich": {"Ta": 0.0, "Si": -0.69}, "Si-rich": {"Ta": -1.38, "Si": 0.0}}}, "values": {"migration barrier, eV": {"r²SCAN": 5.82, "PBEsol": 5.69, "RPBE": 5.41, "optB86b-vdW": 5.51}, "vacancy's formation energy, eV": {"against pure Ta": {"r²SCAN": 3.39, "PBEsol": 3.29, "RPBE": 2.99, "optB86b-vdW": 3.09}, "Ta-rich": {"r²SCAN": 3.39, "PBEsol": 3.29, "RPBE": 2.99, "optB86b-vdW": 3.09}, "Si-rich": {"r²SCAN": 2.01, "PBEsol": 1.54, "RPBE": 1.66, "optB86b-vdW": 1.73}}, "activation energy with equilibrium vacancies, eV": {"Ta-rich": {"r²SCAN": 9.1, "PBEsol": 8.88, "RPBE": 8.3, "optB86b-vdW": 8.49}, "Si-rich": {"r²SCAN": 7.72, "PBEsol": 7.13, "RPBE": 6.97, "optB86b-vdW": 7.13}}, "binding energy of the lowest pair, eV": {"r²SCAN": 0.11, "PBEsol": 0.1, "RPBE": 0.1, "optB86b-vdW": 0.1}, "activation energy at a fixed concentration of vacancies, eV": {"r²SCAN": 5.71, "PBEsol": 5.59, "RPBE": 5.31, "optB86b-vdW": 5.41}, "r²SCAN binding energy of a pair 4.98 Å apart, partly with the quicker settings, eV": -0.03, "the path's highest hop that moves the guest": {"in which": "the guest moves 3.3 Å", "its top over the lowest pair, eV": {"r²SCAN": 4.97, "PBEsol": 4.9, "RPBE": 4.65, "optB86b-vdW": 4.76}}, "directions": "That barrier is for travel along [0 0 1] or any equivalent. A vacancy that goes further than 5.9 Å from the guest wasn't tried, and might open more directions at that barrier.", "migration barrier in all three dimensions (an upper bound), eV": {"r²SCAN": 5.84, "PBEsol": 5.7, "RPBE": 5.43, "optB86b-vdW": 5.52}, "agreement": "r²SCAN, PBEsol, RPBE and optB86b-vdW put the migration barrier from 5.41 to 5.82 eV, a spread of 7% of r²SCAN's value."}, "rates": {"about": "Each is log₁₀ of a rate in s⁻¹, as ν exp(−E/kT) with that functional's energy. ν is 3.7 THz, the frequency in a sine-shaped well of the limiting hop's r²SCAN height, length and mass. That leaves out the entropy and the number of equivalent hops, which can add two or more decades, and an error of 0.1 eV is 0.75 decades at 400 °C.", "one pair's passages over the highest saddle": {"100 °C": {"r²SCAN": -66.0, "PBEsol": -64.3, "RPBE": -60.5, "optB86b-vdW": -61.8}, "400 °C": {"r²SCAN": -31.0, "PBEsol": -30.0, "RPBE": -27.9, "optB86b-vdW": -28.6}, "800 °C": {"r²SCAN": -14.7, "PBEsol": -14.2, "RPBE": -12.8, "optB86b-vdW": -13.3}}}, "the lowest form, in r²SCAN": {"form": "The guest is on a site of Ta, 0.05 Å from its centre. Empty site: Ta (4.6 Å from the guest).", "guest's nearest atoms' distances, Å": {"Si": [2.63, 2.63, 2.64, 2.67, 2.74, 2.75, 2.76, 2.83, 2.84, 2.87], "Ta": [3.21, 3.22, 3.23, 3.27]}, "guest's Bader charge, e": 1.38, "guest's Bader volume, Å³": 12.6, "guest's moment, μB": 0.0, "relaxation volume, Å³": -0.3, "atoms around the guest (x y z from it, Å)": "Si 1.26 -0.68 -2.20; Si -1.23 -0.68 2.22; Si 1.27 0.64 2.22; Si -1.32 0.68 -2.21; Si -2.39 -1.35 0.02; Si 2.43 1.29 0.02; Si 2.42 -1.33 0.01; Si 0.02 2.83 0.01; Si -2.46 1.41 -0.07; Si 0.03 -2.87 0.02; Ta -1.16 2.03 2.20; Ta 1.23 2.04 -2.17; Ta -1.17 -2.08 -2.17; Ta 1.21 -2.09 2.20"}, "the highest saddle, in r²SCAN": {"on a hop in which": "an atom of Ta moves 3.32 Å", "that atom's nearest atoms' distances, Å": {"Si": [2.43, 2.44, 2.44, 2.45, 2.93, 2.93, 3.11, 3.12]}, "guest's nearest atoms' distances, Å": {"Si": [2.62, 2.63, 2.64, 2.64, 2.66, 2.75, 2.76, 2.76, 2.77, 2.85], "Ta": [3.25, 3.25, 3.28]}, "guest's Bader charge, e": 1.34, "guest's Bader volume, Å³": 12.7, "guest's moment, μB": 0.0, "relaxation volume, Å³": 8.4, "atoms around the guest (x y z from it, Å)": "Si -1.26 -0.63 2.21; Si -1.19 0.64 -2.26; Si -2.44 1.00 -0.15; Si 1.28 -0.66 -2.21; Si 1.30 0.65 2.23; Si 2.42 -1.32 0.01; Si 2.43 1.31 0.01; Si 0.21 2.75 -0.08; Si -2.38 -1.42 0.00; Si 0.02 -2.85 0.00; Ta -1.17 -2.09 -2.20; Ta 1.21 -2.07 2.20; Ta 1.24 2.06 -2.24"}, "path": {"about": "Energies here are r²SCAN's with the quicker settings, over form A, which is the lowest with the final ones. These hops can be repeated without end, and each round advances the guest by 2.19 Å along [0 0 1] on average.", "forms": {"A": {"energy, eV": 0.0, "form": "The guest is on a site of Ta, 0.05 Å from its centre. Empty site: Ta (4.6 Å from the guest)."}, "B": {"energy, eV": 0.06, "form": "The guest is on a site of Ta, 0.03 Å from its centre. Empty site: Ta (4.7 Å from the guest)."}, "C": {"energy, eV": 0.1, "form": "The guest is on a site of Ta, 0.01 Å from its centre. Empty site: Ta (4.8 Å from the guest)."}, "D": {"energy, eV": 0.3, "form": "The guest is on a site of Ta, 0.03 Å from its centre. Empty site: Ta (3.3 Å from the guest)."}}, "hops": [{"from": "A", "to": "B", "in which": "an atom of Ta moves 3.3 Å", "top, eV": 5.8}, {"from": "B", "to": "A", "in which": "an atom of Ta moves 3.3 Å", "top, eV": 5.8}, {"from": "A", "to": "C", "in which": "an atom of Ta moves 3.31 Å", "top, eV": 5.5}, {"from": "C", "to": "D", "in which": "an atom of Ta moves 3.32 Å", "top, eV": 5.82}, {"from": "D", "to": "D", "in which": "the guest moves 3.3 Å", "top, eV": 4.99}, {"from": "D", "to": "C", "in which": "an atom of Ta moves 3.32 Å", "top, eV": 5.82}, {"from": "C", "to": "A", "in which": "an atom of Ta moves 3.31 Å", "top, eV": 5.5}]}, "notes_on_the_results": {"doubts": ["A host atom's hop limits the path, and atoms can take wrong sites well under its top. Cycles with two host atoms on wrong sites weren't tried, so the barrier is an upper bound."]}, "run_times": ["r²SCAN relaxation of the perfect supercell, in our DFT code (162 atoms): 145 s on 16 vCPUs (AMD EPYC).", "r²SCAN single points at the full cutoff, on the fine mesh with a search for lower electronic states, and on the coarse mesh, in our DFT code, 10 runs (161 to 162 atoms): 382 to 1,392 s each on 32 vCPUs (AMD EPYC, Intel Xeon).", "single points in PBEsol, RPBE, optB86b-vdW, in our DFT code, 4 runs (161 to 162 atoms): 182 to 4,613 s each on 8 vCPUs (AMD EPYC, Intel Xeon).", "relaxations of a reference crystal or molecule in each functional, in our DFT code, 8 runs (1 to 9 atoms): 5 to 43 s each on 8 vCPUs (AMD EPYC).", "a search for forms and paths with the learned potential PET-OMat-S 1.0, which only proposes structures (161 atoms): 710 s on 8 vCPUs (Intel Xeon).", "a stretch of the search for the lowest path, which is many r²SCAN relaxations and elastic bands, in our DFT code, 4 runs (161 atoms): 1,343 to 3,436 s each on 16 vCPUs (AMD EPYC, Intel Xeon).", "a search for single sites' forms with the learned potential PET-OMat-S 1.0, which only proposes structures, 2 runs (161 to 162 atoms): 55 to 294 s each on 4 vCPUs (Intel Xeon).", "r²SCAN relaxations of one site, in our DFT code, 2 runs (161 to 162 atoms): 312 to 478 s each on 8 vCPUs (AMD EPYC, Intel Xeon)."]}